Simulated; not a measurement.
{"formula": "FeS2", "space_group": "Pa-3", "property": "the electronic and static permittivities, Born charges and optical vibrations at Γ", "method": {"name": "the dielectric response, starting from the crystal as relaxed in LDA", "program": "our DFT code", "as_run": ["Our DFT code calculated the response to a field and the vibrations at Γ by perturbation theory in LDA, for the relaxed crystal."], "in_general": "Perturbation theory gives the electronic permittivity and, except in most magnets, the Born charges. Where it can't take the ground state's functional, another stands in. Harmonic vibrations give the ions' part. Against measurements, r²SCAN's electronic permittivity was typically 5% off (HSE06's 2%), at worst 31% high or 66% low, and the top frequency 3%. Across 120 crystals, r²SCAN's static permittivity was typically 4% off below 20, and 21% above. Our DFT code gives the electrons' response and force constants. A repeat uses VASP. Our own scripts take slopes where runs give only forces or Berry phases, impose symmetry and sum rules, find the modes, and apply Gonze and Lee's formulas.", "caveats": ["In our tests r²SCAN's ε∞ was 7% above measurement in GaAs, but 29% in Cu₂O, whose band edge has d states."]}, "notes": ["Our DFT code calculated the response to a field and the vibrations at Γ by perturbation theory in LDA, for the relaxed crystal."], "caution": "Some of these results are doubtful; see the notes after them.", "values": {"electronic_permittivity": null, "static_permittivity": null, "refractive_index": null, "birefringence": null, "lowest_optical_vibration_at_Γ_in_cm⁻¹": null, "highest_vibration_at_Γ_without_the_longitudinal_shift_in_cm⁻¹": null, "highest_vibration_at_Γ_with_the_longitudinal_shift_in_cm⁻¹": null}, "structure": {"cell": {"a": 5.284}, "sites": [["Fe", "4a", 0, 0, 0], ["S", "8c", 0.3813, 0.3813, 0.3813]], "relaxed_in": "LDA", "starting_structure": "a measured one from the Crystallography Open Database"}, "notes_on_the_results": {"notes": ["This tool's values are printed only as calculated, and are too unsure to count as results. In LDA the least direct gap is only 0.28 eV, under our limit of 0.3 eV, below which the response to a field may not be converged.", "Electronic permittivity ε∞, with the ions held: 20.48. Well below the gap and above the vibrations, the mean gives a refractive index of 4.525. In LDA, whose gaps are usually too narrow, the least direct gap is only 0.28 eV, so the index and the figures that follow from it may be too large. In our tests r²SCAN's ε∞ was 7% above measurement in GaAs, but 29% in Cu₂O, whose band edge has d states.", "Born charges in e, as means over directions: Fe −5.39, S +2.70.", "Static permittivity, with the ions free and the cell held: 28.4. Of the 7.94 that the ions add to the mean, 6.01 comes from the vibration at 421 cm⁻¹ (kinetic energy 52% Fe and 48% S) and 1.07 from that at 372 cm⁻¹ (60% Fe and 40% S). The lowest vibration that adds 0.1 or more is at 229 cm⁻¹ (59% Fe and 41% S), and adds 0.11. The polar vibrations' mean frequency, weighted by what each adds and taken over inverse squares, is 397 cm⁻¹.", "Optical vibrations at Γ, without the longitudinal shift, in cm⁻¹: 227, 229* (×3), 257 (×2), 314* (×3), 349, 356 (×2), 364 (×3), 372* (×3), 387, 391* (×3), 397 (×2), 410 (×3), 421* (×3), 453 (×3). Those marked * are infrared-active. The lowest one's kinetic energy is 63% Fe and 37% S, and the highest one's 100% S. With the field that a long polar wave brings, the highest frequency in any direction is 486 cm⁻¹, and that vibration's kinetic energy is 54% Fe and 46% S."], "on_the_method": {"caveats": ["This tool's values are printed only as calculated, and are too unsure to count as results.", "In LDA, whose gaps are usually too narrow, the least direct gap is only 0.28 eV, so the index and the figures that follow from it may be too large."]}}, "run_times": {"this_calculation": ["Our DFT code, LDA DFPT Γ-point phonons, permittivity and Born charges with their ground state (12 atoms, 250 k-points, 360-point k-mesh for the field's response in a reduced basis, 1,600-point k-mesh for the sum of the electric susceptibility): 98 s on 16 vCPUs (Intel Xeon)."]}}